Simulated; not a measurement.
{"formula": "MnPtZn", "space_group": "Imm2", "property": "a calculation that gave no result", "of": {"calculation": "magnetocrystalline anisotropy", "settings": {"functional": "r2SCAN", "self-consistent": false}}, "method": {"name": "magnetocrystalline anisotropy, for the crystal as relaxed in r²SCAN", "program": "dft"}, "notes": ["The remaining notes are on the crystal's structure and ground state.", "A non-collinear magnetic order, of which none was calculated, may be lower.", "r²SCAN can give a metal moments that are too large, or that the real one lacks, and can choose the wrong order.", "r²SCAN's large moments on Mn made several metals' volumes over 5% too large in our tests."], "caution": "The crystal's structure or ground state is in some doubt; see the notes after the results.", "structure": {"cell": {"a": 2.831, "b": 3.739, "c": 8.191}, "sites": [["Mn", "2a", 0, 0, 0], ["Pt", "2a", 0, 0, 0.3357], ["Zn", "2a", 0, 0, 0.6711]], "relaxed_in": "r²SCAN", "starting_structure": "a calculated one from the Alexandria database"}, "ground_state": {"method": "r²SCAN", "program": "dft", "energy_above_hull_meV_per_atom": 36, "magnetic_order": "antiferromagnetic"}, "notes_on_the_results": {"notes": ["The anisotropy is not settled, since the spins' response to spin–orbit coupling comes out unstable. An unstable response may be the method's fault, or the calculated collinear order may be no minimum.", "The remaining notes are on the crystal's structure and ground state.", "In its magnetic order, a distortion strains the crystal by up to 0.4% and shifts atoms by up to 0.03 Å, which is averaged out in the structure that is given."]}, "run_times": {"this_calculation": ["r²SCAN single point with force-theorem magnetic anisotropy (12 atoms, 300 k-points, spin-polarised): 2.2 min on 16 vCPUs (AMD EPYC).", "pymatgen, Ewald sums of magnetic dipoles: 1 s on 4 vCPUs (AMD EPYC).", "r²SCAN single point with force-theorem magnetic anisotropy, stopped by an error, 2 runs (12 atoms, 300 k-points, 2,400-point k-mesh for the non-self-consistent bands, spin-polarised): 7.9 to 9.0 min each on 16 vCPUs (AMD EPYC).", "r²SCAN single point with force-theorem magnetic anisotropy, stopped by an error (12 atoms, 300 k-points, 2,400-point k-mesh for the non-self-consistent bands, spin-polarised): 4.9 min on 32 vCPUs (AMD EPYC).", "Together these used 7.7 vCPU-hours."]}}